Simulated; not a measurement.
{"formula": "Hf4SnC3", "space_group": "P6_3/mmc", "property": "relaxed structure and formation energy", "method": {"name": "r²SCAN", "program": "dft", "known_error": "On alloys and other crystals with few anions or none in our tests, it missed measured formation enthalpies by 0.05 eV per atom and volumes by 1.5% on average. Its competing phases and elements may have used any of our builds. Put on one zero, their energies agreed within 0.13 meV per atom in nine of ten, but about one magnetic run in fifty ended in another state."}, "notes": ["A learned potential took the relaxation's first steps, and DFT finished it. No distortion of lower symmetry was looked for, except any that an order of spins or orbitals brings, so the crystal may be unstable against one.", "The values with spin–orbit coupling rest on a further run, with no atom moved. All the others leave it out.", "The hull is built from a list of measured and predicted phases of these elements, in the same method. Most of those were relaxed by a learned potential and then loosely by DFT, which in a few left the potential's cell as it was.", "In our tests the cohesive energies of 22 transition metals missed by 0.4 eV per atom on average, and a compound carries its elements' errors in proportion.", "The states at the Fermi level are averaged over about 0.1 eV.", "A label such as Hf1 counts that element's sites, in the structure's order.", "Our list of phases has no other structure of this formula, so none was compared.", "r²SCAN puts grey tin, the reference for Sn, about 0.1 eV per atom too far below white tin, the metal (against the real difference in Mehl et al., arXiv:2010.07168). So a metal's formation energy can be about 0.1 eV too high for each Sn atom, as our fit to measured intermetallics also finds, with a wide scatter. That changes its energy above the hull only where elemental Sn is a competing phase."], "structure": {"cell": {"a": 3.318, "c": 25.023}, "sites": [["Hf", "4e", 0, 0, 0.154], ["Hf", "4f", "1/3", "2/3", 0.0512], ["Sn", "2c", "1/3", "2/3", 0.25], ["C", "2a", 0, 0, 0], ["C", "4f", "1/3", "2/3", 0.6086]], "relaxed_in": "r²SCAN", "before_relaxation": {"source": "a calculated one from the Open Quantum Materials Database", "space_group": "P6_3/mmc", "cell": {"a": 3.323, "c": 25.108}, "sites": [["Hf", "4e", 0, 0, 0.1538], ["Hf", "4f", "1/3", "2/3", 0.0511], ["Sn", "2c", "1/3", "2/3", 0.25], ["C", "2a", 0, 0, 0], ["C", "4f", "1/3", "2/3", 0.6083]]}}, "values": {"formation_energy_eV_per_atom": -0.982, "energy_above_hull_meV_per_atom": 0, "cohesive_energy_eV_per_atom": 7.43, "band_gap_eV": 0.0, "states_at_fermi_level_per_eV_per_atom": 0.27, "unenhanced_sommerfeld_coefficient_mJ_per_K2_per_mol_of_atoms": 0.64, "density_g_per_cm3": 12.09, "volume_Å3_per_atom": 14.91, "magnetic_order": "none", "formation_energy_with_spin_orbit_eV_per_atom": -0.983, "band_gap_with_spin_orbit_eV": 0.0, "states_at_fermi_level_with_spin_orbit_per_eV_per_atom": 0.26, "dimensions_of_bonding": 3, "is_polar": false, "nearest_neighbours_Å": {"Hf–C": 2.23, "Hf–Sn": 3.07}, "neighbours": {"Hf1": "3 C at 2.23 Å, 3 Sn at 3.07 Å and 9 Hf (3 at 3.21 and 6 at 3.32 Å)", "Hf2": "6 C (3 at 2.31 and 3 at 2.39 Å) and 12 Hf (3 at 3.20, 3 at 3.21 and 6 at 3.32 Å) [HfC₆ octahedron]", "Sn": "6 Hf at 3.07 Å and 6 Sn at 3.32 Å [anticuboctahedron]", "C1": "6 Hf at 2.31 Å", "C2": "6 Hf (3 at 2.23 and 3 at 2.39 Å)"}, "lowest_mixture_of_other_formulas": [{"formula": "Hf3SnC2", "space_group": "P6_3/mmc", "share_of_atoms": 0.75, "formation_energy_eV_per_atom": -0.948, "structure_is_by_analogy": true}, {"formula": "HfC", "space_group": "Fm-3m", "share_of_atoms": 0.25, "formation_energy_eV_per_atom": -1.086, "structure_is_from": "the Materials Project"}], "energy_above_that_mixture_meV_per_atom": 0}, "notes_on_the_results": {"notes": ["Through its 3 C, Hf1 shares edges with 3 Hf, and corners with 9 Hf (Hf–C–Hf 96 to 174°). Through its 6 C, Hf2 shares edges with 12 Hf, and corners with 6 Hf (Hf–C–Hf 174 to 180°). That count leaves out Sn.", "The formation energy is relative to hcp Hf, grey Sn and graphite.", "The relaxed crystal is itself among the listed phases, one from OQMD.", "No lower state came from starting with parallel spins.", "Its electrons could fill whole bands, but these overlap the next by at least 1.82 eV."]}, "run_times": {"relaxation_and_ground_state": ["The learned potential PET-MAD, first guess at the structure, which DFT may not use (16 atoms): 10 s on 4 vCPUs (Intel Xeon).", "r²SCAN single point, 5 runs (16 atoms): from 9 s (242 k-points, light settings) to 42 s (450 k-points) on 4 vCPUs, summing to 2.1 min.", "r²SCAN relaxation (16 atoms, 242 k-points, 5 steps): 37 s on 4 vCPUs (Intel Xeon Platinum 8488C).", "r²SCAN single point with band energies (16 atoms, 288 k-points, bands at 106 k-points): 37 s on 4 vCPUs (Intel Xeon 6975P-C).", "r²SCAN single point with density of states (16 atoms, 162 k-points, 1,296-point k-mesh for the density of states): 90 s on 4 vCPUs (AMD EPYC 7R32).", "r²SCAN+SOC single point with density of states (16 atoms, 162 k-points, 1,296-point k-mesh for the density of states): 55 s on 16 vCPUs (AMD EPYC).", "Together these used 35 vCPU-minutes."]}}